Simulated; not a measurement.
{"formula": "CaBiSbO6", "space_group": "P-31c", "property": "Bader charges", "method": {"name": "r²SCAN, with Bader's analysis of the density", "program": "our DFT code", "known_error": "In our tests on over 100 crystals, our DFT code's and VASP's mean charges of an element differed by 0.01 e in the median, and by about 0.3 e at most, in perchlorates, where our DFT code's match a calculation with all the electrons."}, "notes": ["A Bader charge is not an oxidation state: in a salt it's usually smaller, and in an alloy it also counts how the atoms share the space.", "Our own script averages the atoms' charges, and gives any maximum of the density on a bond between two like atoms of a non-metal or metalloid to those atoms.", "The values leave out spin–orbit coupling.", "The remaining notes are on the crystal's structure and ground state.", "The gap in r²SCAN is typically 20 to 30% too narrow, by our tests."], "structure": {"cell": {"a": 5.399, "c": 10.014}, "sites": [["Ca", "2b", 0, 0, 0], ["Bi", "2c", "1/3", "2/3", 0.25], ["Sb", "2d", "2/3", "1/3", 0.25], ["O", "12i", 0.0154, 0.3719, 0.6386]], "relaxed_in": "r²SCAN", "starting_structure": "a calculated one from the Alexandria database"}, "values": {"mean_charges_e": {"Ca": 1.68, "Bi": 2.61, "Sb": 3.03, "O": -1.22}, "mean_basin_volumes_Å3": {"Ca": 12.6, "Bi": 12.7, "Sb": 9.1, "O": 15.3}}, "ground_state": {"method": "r²SCAN", "program": "our DFT code", "energy_above_hull_meV_per_atom": 40, "magnetic_order": "none"}, "run_times": {"this_property": ["Our DFT code, r²SCAN single point with Bader charges (18 atoms, 196 k-points): 19 s on 4 vCPUs (AMD EPYC)."]}}